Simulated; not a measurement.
{"formula": "BaIrAl2", "space_group": "R3m", "property": "plasma frequency and Fermi velocity", "method": {"name": "r²SCAN", "program": "The DFT code and BoltzTraP2 26.3.1", "known_error": "In our tests on 28 metals, its plasma frequencies missed the measured ones by 13% in the median and were mostly too high, most of all in the magnets Fe and FeSn, at 1.7 and 2.6 times the measured."}, "notes": ["BoltzTraP2 interpolated the bands from 264 irreducible k-points. The sums over the Fermi surface are at 300 K, without spin–orbit coupling. The plasma frequency is Drude's, unscreened. All electrons are taken to have one mean free path λ, which isn't calculated. Correlations that make electrons heavier are left out."], "values": {"plasma_frequency_eV": 4.16, "rms_fermi_velocity_1e5_m_per_s": 6.44, "resistivity_times_mean_free_path_1e-16_ohm_m2": 19.4, "lowest_plasma_frequency_eV": 1.81, "highest_plasma_frequency_eV": 4.93, "resistivity_times_mean_free_path_along_best_axis_1e-16_ohm_m2": 14.0, "resistivity_times_mean_free_path_along_worst_axis_1e-16_ohm_m2": 82.2}, "structure": {"cell": {"a": 4.378, "c": 18.086}, "sites": [["Ba", "3a", 0, 0, 0], ["Ir", "3a", 0, 0, 0.1798], ["Al", "3a", 0, 0, 0.52], ["Al", "3a", 0, 0, 0.8144]], "relaxed_in": "r²SCAN", "starting_structure": "a calculated one from the Alexandria database"}, "ground_state": {"method": "r²SCAN", "program": "dft", "energy_above_hull_meV_per_atom": 54, "magnetic_order": "none"}, "notes_on_the_results": {"notes": ["The plasma frequency is 4.93 eV in the ab plane and 1.81 along c, with a root mean square of 4.16. On their own k-mesh, these sums have 0.40 states per eV and atom at the Fermi level.", "The resistivity times λ is 14.0 × 10⁻¹⁶ Ω m² in the ab plane and 82.2 along c, with a harmonic mean of 19.4.", "The remaining notes are on the crystal's structure and ground state.", "The crystal lies 54 meV per atom above another structure of this formula, one built by analogy with a form of BaIrIn₂, in space group Cmcm."]}, "run_times": {"this_property": ["r²SCAN single point with band energies, 3 runs (4 atoms, 500 k-points): from 17 s (bands at 98 k-points) to 25 s (bands at 320 k-points) on 4 vCPUs (Intel Xeon), summing to 63 s.", "BoltzTraP2, band interpolation and Boltzmann transport, 2 runs (4 atoms, 3 bands): 8 s (98 irreducible k-points) and 8 s (264 irreducible k-points) on 4 vCPUs (Intel Xeon).", "Together these used 5.3 vCPU-minutes."]}}